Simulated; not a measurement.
{"material": "Pm-3m NbO(100) on P4/mmm FePt(001)", "family": "joints between two conductors", "design": {"substrate": "FePt", "film": "NbO", "fit": 1}, "method": "One abrupt interface between two stoichiometric slabs in vacuum, at 0 K, with the film strained to the substrate. Indices are on the axes of each space group's standard setting. Each crystal was relaxed beforehand in r²SCAN+rVV10 in VASP. The learned potential PET-MAD ranked its faces and endings, and with D3 chose the arrangement, and but for magnetic metals and some other magnets set the film's thinning and inner displacements and each slab's far face, which DFT holds as they are. r²SCAN+rVV10 in our DFT code (PAW, 480 eV, dipole correction) relaxed up to 6 Å on each side of the interface, and the same atoms of each slab alone, for up to three pairs of endings. The values are those of the pair with the highest work of separation less the cost of its two cuts, which is the potential's less what the bare slabs gain in DFT.", "check_against_measurements": {"summary": "The works were compared with published values for 30 pairs. The 6 pairs of solid elements, whose values rest on estimated surface energies, were 0.27 J/m² off (root mean square), but the 24 of a metal on a carbide, nitride or boride, mostly measured as liquid drops and then raised by 28% (the median by which the solid metals' calculated surface energies exceed their liquids' measured surface tensions), were 1.3 J/m² too high on average, and their differences hardly beat predicting none (1.15 against 1.26 J/m²). The work functions of 41 faces, nearly all of elements, were 0.31 eV off, and 0.11 eV too low on average. Works between other compounds, and the distance, are unchecked. About a fifth of the library was added after this comparison: most of its magnets, ordered alloys and semimetals, every crystal of over 24 atoms, and those with Pr, Nd or a noble gas.", "properties": {"work of separation": {"bar": "missed, with an error in a change of 1.18 J/m², against a bar of 0.45 and 1.44 for predicting no change", "least_change_taken_as_resolved": "1.45 J/m²"}, "contact potential": {"bar": "missed, with an error in a change of 0.41 eV, against a bar of 0.30 and 0.82 for predicting no change", "least_change_taken_as_resolved": "0.45 eV"}}}, "warnings": ["Nothing tests how far the two crystals would react in time, or whether this interface could be grown. Other faces, endings or oxygen contents can give very different values."], "substrate": {"formula": "FePt", "space_group": "P4/mmm", "lattice_lengths_A": [2.727, 2.727, 3.709], "face": "(001)", "cells_in_the_ending": 1, "outer_planes_before_relaxing": "Fe, Pt at 1.9 Å", "on_the_relaxed_bare_face": "each element's outermost atom lies at a depth of 0.0 Å for Fe and 1.8 Å for Pt", "bare_work_function_eV": 4.54}, "film": {"formula": "NbO", "space_group": "Pm-3m", "lattice_lengths_A": [4.208, 4.208, 4.208], "face": "(100)", "cells_in_the_ending": 1, "outer_planes_before_relaxing": "Nb₂O, NbO₂ at 2.1 Å", "on_the_relaxed_bare_face": "each element's outermost atom lies at a depth of 0.0 Å for O and 0.3 Å for Nb", "note": "The lattice lengths are the unstrained crystal's, and the bare levels the strained film's.", "bare_work_function_eV": 3.45}, "fit": "2 cells of NbO(100) on 5 of FePt(001), with [01-1] along [120], in 37.2 Å² and 76 atoms; the film is strained by +2.5% and +2.5% in the plane and −0.8% along its normal", "values": {"work_of_separation_J_per_m2": 4.26, "shortest_distance_across_A": 2.06, "contact_potential_eV": -1.09}, "standard_errors": {}, "definitions": {"work_of_separation_J_per_m2": "The energy to part the interface into two relaxed slabs, with the film still strained.", "shortest_distance_across_A": "The shortest distance between an atom of the substrate and one of the film.", "contact_potential_eV": "The film's work function less the substrate's, on the bare faces that join."}, "search": ["the learned potential PET-MAD, with D3's dispersion, relaxed 32 placings of 4 pairs of endings, and has a work of separation of 6.05 J/m² for this one", "FePt ends, before relaxing and in one cell of its face, in Fe, Pt at 1.9 Å", "NbO ends, before relaxing and in one cell of its face, in Nb₂O, NbO₂ at 2.1 Å", "the potential has no spin, and was given Cr in place of Fe", "in the search, ferromagnetic FePt kept its bulk's structure throughout"], "other_endings": [], "bonding": "shortest distance across 2.06 Å (O–Fe, the film's atom first); contacts within 1.17 times their covalent radii and 0.7 Å of both atoms' shortest: O–Fe 2.7 per nm² at 2.06 Å, Nb–Fe 21.5 per nm² at 2.50–2.76 Å", "structure": {"cell_A": [[2.727, 5.454, 0.0], [-5.454, 2.727, 0.0], [0.0, 0.0, 40.32]], "symbols": "Pt Fe Pt Fe Pt Fe Pt Fe Pt Fe Pt Fe Pt Fe Pt Fe Pt Fe Pt Fe Pt Fe Pt Fe Pt Fe Pt Fe Pt Fe Pt Fe Pt Fe Pt Fe Pt Fe Pt Fe Nb O O Nb Nb O Nb O O Nb Nb O Nb O O Nb Nb O Nb O O Nb Nb O Nb O O Nb Nb O Nb O O Nb Nb O", "substrate_atoms": 40, "positions_from_the_learned_potential_A": [[-1.36, 4.09, 7.39], [-2.73, 2.73, 9.25], [-1.36, 4.09, 11.1], [-2.73, 2.73, 12.96], [-1.36, 4.09, 14.81], [-2.73, 2.73, 16.67], [-1.36, 4.09, 18.52], [-2.73, 2.73, 20.38], [-1.36, 6.82, 7.39], [-2.73, 5.45, 9.25], [-1.36, 6.82, 11.1], [-2.73, 5.45, 12.96], [-1.36, 6.82, 14.81], [-2.73, 5.45, 16.67], [-1.36, 6.82, 18.52], [-2.73, 5.45, 20.38], [-4.09, 4.09, 7.39], [0.0, 0.0, 9.25], [-4.09, 4.09, 11.1], [0.0, 0.0, 12.96], [-4.09, 4.09, 14.81], [0.0, 0.0, 16.67], [-4.09, 4.09, 18.52], [0.0, 0.0, 20.38], [1.36, 4.09, 7.39], [-0.0, 2.73, 9.25], [1.36, 4.09, 11.1], [-0.0, 2.73, 12.96], [1.36, 4.09, 14.81], [-0.0, 2.73, 16.67], [1.36, 4.09, 18.52], [-0.0, 2.73, 20.38], [-1.36, 1.36, 7.39], [-0.0, 5.45, 9.25], [-1.36, 1.36, 11.1], [-0.0, 5.45, 12.96], [-1.36, 1.36, 14.81], [-0.0, 5.45, 16.67], [-1.36, 1.36, 18.52], [-0.0, 5.45, 20.38], [-0.0, 1.37, 32.8], [0.68, 6.13, 32.92], [-0.68, 3.4, 32.93], [-0.67, 3.37, 30.92], [0.68, 6.14, 30.92], [-2.73, 2.72, 30.78], [-0.01, 1.37, 28.68], [0.68, 6.12, 28.75], [-0.69, 3.42, 28.75], [-0.68, 3.39, 26.64], [0.69, 6.14, 26.64], [-2.73, 2.73, 26.7], [-0.0, 1.37, 24.66], [0.67, 6.17, 24.57], [-0.73, 3.41, 24.57], [-0.73, 3.79, 22.33], [1.06, 6.18, 22.33], [-2.73, 2.73, 22.35], [-1.36, 5.46, 32.8], [-3.41, 4.76, 32.92], [-2.05, 7.49, 32.93], [-2.03, 7.46, 30.92], [-3.41, 4.78, 30.92], [1.36, 4.09, 30.78], [-1.37, 5.46, 28.68], [-3.41, 4.76, 28.75], [-2.05, 7.51, 28.75], [-2.05, 7.48, 26.64], [-3.43, 4.78, 26.64], [1.35, 4.1, 26.7], [-1.37, 5.46, 24.65], [-3.41, 4.73, 24.57], [-2.01, 7.51, 24.57], [-2.0, 7.12, 22.33], [-3.8, 4.73, 22.33], [1.36, 4.09, 22.88]], "relaxed_positions_A": [[-1.36, 4.09, 7.39], [-2.73, 2.73, 9.25], [-1.36, 4.09, 11.1], [-2.73, 2.73, 12.96], [-1.36, 4.09, 14.81], [-2.73, 2.73, 16.65], [-1.37, 4.07, 18.51], [-2.73, 2.73, 20.44], [-1.36, 6.82, 7.39], [-2.73, 5.45, 9.25], [-1.36, 6.82, 11.1], [-2.73, 5.45, 12.96], [-1.36, 6.82, 14.81], [-2.73, 5.47, 16.67], [-1.36, 6.84, 18.52], [-2.64, 5.49, 20.33], [-4.09, 4.09, 7.39], [0.0, 0.0, 9.25], [-4.09, 4.09, 11.1], [0.0, 0.0, 12.96], [-4.09, 4.09, 14.81], [-0.02, -0.0, 16.67], [-4.07, 4.09, 18.52], [-0.04, 0.09, 20.33], [1.36, 4.09, 7.39], [0.0, 2.73, 9.25], [1.36, 4.09, 11.1], [0.0, 2.73, 12.96], [1.36, 4.09, 14.81], [0.02, 2.73, 16.67], [1.36, 4.09, 18.59], [0.04, 2.64, 20.33], [-1.36, 1.36, 7.39], [0.0, 5.45, 9.25], [-1.36, 1.36, 11.1], [0.0, 5.45, 12.96], [-1.36, 1.36, 14.81], [0.0, 5.44, 16.67], [-1.38, 1.37, 18.51], [-0.09, 5.42, 20.33], [0.0, 1.37, 32.8], [0.68, 6.13, 32.93], [-0.68, 3.4, 32.93], [-0.67, 3.37, 30.92], [0.68, 6.14, 30.92], [-2.73, 2.72, 30.78], [-0.0, 1.37, 28.68], [0.68, 6.12, 28.75], [-0.69, 3.42, 28.75], [-0.69, 3.42, 26.67], [0.69, 6.14, 26.67], [-2.73, 2.73, 26.67], [-0.0, 1.36, 24.64], [0.69, 6.16, 24.6], [-0.71, 3.42, 24.6], [-0.75, 3.75, 22.43], [1.02, 6.2, 22.43], [-2.73, 2.73, 22.51], [-1.36, 5.46, 32.8], [-3.41, 4.76, 32.93], [-2.04, 7.49, 32.93], [-2.03, 7.46, 30.92], [-3.41, 4.78, 30.92], [1.36, 4.09, 30.78], [-1.37, 5.46, 28.68], [-3.41, 4.76, 28.75], [-2.05, 7.51, 28.75], [-2.04, 7.48, 26.67], [-3.42, 4.77, 26.67], [1.36, 4.09, 26.67], [-1.37, 5.45, 24.64], [-3.42, 4.75, 24.6], [-2.03, 7.49, 24.6], [-1.98, 7.16, 22.43], [-3.75, 4.71, 22.43], [1.36, 4.09, 22.83]], "largest_force_eV_per_A": 0.042}, "run_times": ["structure search with the learned potential PET-MAD and D3 (76 atoms): 130 s on 16 vCPUs (AMD EPYC).", "r²SCAN+rVV10 relaxation of a slab in our DFT code, 3 runs (36 to 76 atoms): 68 to 1,194 s each on 16 vCPUs (AMD EPYC, Intel Xeon).", "r²SCAN+rVV10 single point of a slab in our DFT code, 3 runs (36 to 76 atoms): 24 to 646 s each on 16 vCPUs (AMD EPYC, Intel Xeon)."]}